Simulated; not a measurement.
{"formula": "Sr3ScAs3", "space_group": "Pnma", "property": "refractive index and optical absorption", "method": {"name": "r²SCAN+rVV10 by independent particles, moved to HSE06's gap, without excitons, local fields, phonons or spin–orbit coupling", "program": "dft", "known_error": "In our tests on 54 crystals with direct gaps over 1.2 eV, it missed the refractive index measured below the gap by 3% on average, while Abbe numbers were about a quarter too high, and absorption near the edge was often only half the measured."}, "notes": ["The onsets share the error of HSE06's gap. In our tests on 150 semiconductors to which it gave 1 to 4 eV, HSE06 missed the measured gap by 0.3 eV on average, and was up to about 1 eV too narrow in ionic ones.", "Coordinates of k are in the reciprocal axes of the conventional cell.", "The remaining notes are on the crystal's structure and ground state.", "The gap in r²SCAN+rVV10 is typically 20 to 30% too narrow, by our tests."], "caution": "Some of these results are doubtful; see the notes after them.", "values": {"refractive_index_at_long_wavelengths": 2.78, "electronic_permittivity": 7.7, "refractive_index_at_589_nm": 3.53, "refractive_index_at_589_nm_by_polarisation": {"along a": 3.59, "along b": 3.39, "along c": 3.62}, "birefringence_at_long_wavelengths": 0.079, "birefringence_at_589_nm": 0.23, "abbe_number": null, "onset_of_direct_absorption_at_1_per_μm_eV": 2.02, "onset_above_band_gap_eV": 0.18, "onset_of_direct_absorption_at_10_per_μm_eV": 2.25, "direct_absorption_at_589_nm_per_μm": 3.3, "efficiency_of_an_ideal_solar_cell_0.5_μm_thick_by_direct_absorption_percent": 19.9}, "structure": {"cell": {"a": 12.827, "b": 4.489, "c": 14.332}, "sites": [["Sr", "4c", 0.0724, 0.25, 0.1], ["Sr", "4c", 0.2698, 0.25, 0.2905], ["Sr", "4c", 0.3496, 0.25, -0.0012], ["Sc", "4c", 0.0502, 0.25, 0.7033], ["As", "4c", 0.0408, 0.25, 0.3555], ["As", "4c", 0.0993, 0.25, 0.8828], ["As", "4c", 0.24, 0.25, 0.6301]], "relaxed_in": "r²SCAN+rVV10", "starting_structure": "a guess, made by putting other elements into another crystal's structure, and relaxing or resizing it with learned potentials"}, "ground_state": {"method": "r²SCAN+rVV10", "program": "dft", "energy_above_hull_meV_per_atom": 0, "magnetic_order": "none"}, "notes_on_the_results": {"notes": ["Every transition is moved up by 0.31 eV, which makes the least direct gap 2.00 eV, as in HSE06. The band gap in HSE06 is 1.84 eV, and without phonons nothing is absorbed between the two.", "The transition across r²SCAN+rVV10's least direct gap, at a point near k = (0, 0, 0.17), is weak: its Kane energy 2|p|²/m is 0.37 eV, as a mean over polarisations (0.00 along a, 0.00 along b and 1.1 along c). The first transition at that point whose mean Kane energy is 1 eV or more lies 0.66 eV higher.", "Some polarisation reaches 1 per μm at 2.00 eV, and at 2.14 eV all of them do, a spread of 0.14 eV. By axis, it is first reached at 2.14 eV along a, 2.04 eV along b and 2.00 eV along c.", "Up to 9 eV, the mean ε₂, smoothed by 0.1 eV, has peaks of 9.6 at 3.0 eV and 8.4 at 5.0 eV.", "Light of 589 nm lies above the direct gap, so the index there is the real part of a complex one, which we haven't tested and which can change fast with the wavelength. The mean index rises by 0.4541 from 656 to 486 nm, for an Abbe number of 5.6, which doesn't count, since the crystal absorbs at or near those wavelengths.", "Sunlight (AM1.5G) offers 18.5 mA/cm² above the band gap of 1.84 eV, of which a film 500 nm thick on a mirror, with no reflection at its front, absorbs 14.1 by direct transitions. With only the radiative loss of a perfect absorber with that gap, a film's efficiency would be 19.9%."]}, "run_times": {"this_property": ["HSE06 single point with band energies (28 atoms, 10 k-points, bands at 9 k-points): 46 s on 32 vCPUs (AMD EPYC).", "r²SCAN+rVV10 single point with independent-particle optics (28 atoms, 24 k-points, 397 bands, k·p interpolation between the k-points): 98 s on 16 vCPUs (AMD EPYC).", "r²SCAN+rVV10 single point with independent-particle optics (28 atoms, 24 k-points, 1 k-point for the optics, 132 empty bands): 43 s on 16 vCPUs (AMD EPYC).", "Together these used 62 vCPU-minutes."]}}